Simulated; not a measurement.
{"formula": "Pr2SnS5", "space_group": "Pbam", "property": "Mössbauer parameters", "of": {"nucleus": "119Sn"}, "method": {"name": "r²SCAN", "program": "our DFT code", "known_error": "In our tests its isomer shifts missed 27 measured ones by 0.12 mm/s on average, and its splittings were typically a quarter off, and too large for tin(II)."}, "notes": ["The parameters are for atoms at rest. Velocities are for the γ ray of 23.87 keV. The splitting has the sign of eQVzz, for the excited level's tabulated quadrupole moment Q of −132 mb (Stone, IAEA, INDC(NDS)-0833, 2021).", "The isomer shift is against CaSnO₃ or SnO₂, from the density at the nucleus by a straight line that is fitted to the measured shifts of 27 sites. How well it ranks similar crystals hasn't been tested. Any hyperfine field from the 4f moments of Pr is left out.", "Spin–orbit coupling is left out, which can move the gradients at and beside Sn. In our tests it moved some heavy elements' by next to nothing, and Bi's in Bi₂Se₃ by over half.", "The remaining notes are on the crystal's structure and ground state.", "Pr is calculated as trivalent, with its 4f electrons held in the core, so their moment and levels are left out. Its PAW file is pslibrary's, regenerated with an added f projector that was set by agreement with VASP.", "The ground state's values with spin–orbit coupling are our DFT code's without it, plus the changes that VASP finds in r²SCAN, since our DFT code can't add it with our PAW files that hold 4f electrons in the core."], "caution": "The crystal's structure or ground state is in some doubt; see the notes after the results.", "structure": {"cell": {"a": 7.935, "b": 11.381, "c": 3.97}, "sites": [["Pr", "4g", 0.0603, 0.3293, 0], ["Sn", "2b", 0, 0, 0.5], ["S", "2d", 0, 0.5, 0.5], ["S", "4g", 0.1811, 0.0776, 0], ["S", "4h", 0.1532, 0.8017, 0.5]], "relaxed_in": "r²SCAN", "starting_structure": "a measured one from the Crystallography Open Database"}, "values": {"sites": {"Sn": {"isomer_shift_mm_per_s": 1.23, "quadrupole_splitting_mm_per_s": -0.31, "Vzz_1e21_V_per_m2": 3.7, "asymmetry": 0.2, "Vzz_axis": "at 83° to its shortest bond (to S)"}}}, "ground_state": {"method": "r²SCAN", "program": "our DFT code", "energy_above_hull_meV_per_atom": 0, "magnetic_order_without_4f_moments": "none"}, "notes_on_the_results": {"notes": ["By Löwdin's projections, Sn's valence shell holds 1.20 s and 1.96 p electrons, of which the p orbital along the axis of Vzz holds 0.64 electrons, and the two across it 0.66 each on average. These counts move charge from anions to cations, so they compare only between sites with like neighbours, and to about 0.03 electron. In our tests an imbalance of under 0.2 electron followed the gradient poorly. In a few test crystals an s electron was worth about +3.6 mm/s of shift, and a p electron −0.4.", "The remaining notes are on the crystal's structure and ground state.", "The ground state's band edges weren't searched for again with spin–orbit coupling, so its gap with that may be too wide.", "In r²SCAN, a gap as narrow as this crystal's is often half the real one, or less."]}, "run_times": {"this_property": ["Our DFT code, r²SCAN single point with electric field gradients (16 atoms, 120 k-points): 16 s on 4 vCPUs (AMD EPYC).", "Our DFT code, r²SCAN single point (16 atoms, 120 k-points): 37 s on 4 vCPUs (AMD EPYC).", "Together these used 3.5 vCPU-minutes."]}}